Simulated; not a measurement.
{"material": "amorphous La₃₈Zr₂₅Al₁₉Hf₁₈ oxynitride with 34% N", "family": "amorphous high-κ oxides", "design": {"base": "La", "second": "Zr", "second_percent": 25, "third": "Hf", "third_percent": 18, "fourth": "Al", "fourth_percent": 19, "nitrogen": 34}, "nominal_atomic_percent": {"Al": 7.71, "Hf": 7.3, "La": 15.41, "N": 20.21, "O": 39.23, "Zr": 10.14}, "method": "The learned potential PET-MAD-S 1.6 cooled 6 melts of about 101 atoms (starting temperature 4200 to 4500 K) at 93 to 99 K/ps, with its pressure corrected to DFT's, to 45% of their starting temperature, and then to 300 K in a few ps. r²SCAN+rVV10 then relaxed each glass's atoms and volume at 0 K. Springs kept the hot anions from pairing. So fast a quench leaves more disorder than a real glass has, and the composition may really crystallise or unmix. VASP then calculated the cells in r²SCAN+rVV10 at one k-point, without spin. A cell counts as relaxed if no force is over 0.15 eV/Å. A learned potential proposes how the ions follow a strain or a field, and directions in which it slides are pinned. That can leave one cell's modulus a fifth too high. The moduli are Voigt's averages, an upper bound. Neighbours are counted within 1.32 times the cation's usual distance to its three nearest anions, and their means are over the cations. The mean bond length averages each kind of bond's median. The formation energy is from the elements' crystals and molecules, whose runs had their own cutoff and k-meshes, with no correction. The electrons' responses are plain r²SCAN's. The spectrum is of independent electrons on a finer mesh, with the empty bands raised by HSE06's shift. Tauc's line is fitted where α is 30,000 to 200,000 per cm, and no gap is given where it ends well below the cells' lowest transitions. The index is at 633 nm, from ε∞ in a finite field, with that spectrum's dispersion.", "check_against_measurements": {"summary": "Against measurements on dense films and bulk glasses of oxides and oxynitrides, this method's mean error, and its root-mean-square error in a change, were: density 1% low and 5% (45 cases); Young's modulus 18% low and 21% (29 cases); index 1% high and 3% (34 cases); dielectric constant κ 3% low and 37% (76 cases); Tauc gap 13% low and 23% (31 cases, and 1 with no value). Over amorphous materials of all sorts, they were 1% high and 2% for 50 bond lengths, and 1% high and 13% for 53 coordination numbers. No formation energy or thermal conductivity was compared.", "properties": {"density": {"bar": "met", "least_change_taken_as_resolved": "12%"}, "Young's modulus": {"bar": "missed, with an error in a change of 21% (23% among films), against a bar of 11% and 64% for predicting no change", "least_change_taken_as_resolved": "26%"}, "refractive index": {"bar": "missed, with an error in a change of 4.1% among films, against a bar of 3.5% and 19% for predicting no change", "least_change_taken_as_resolved": "7%"}, "dielectric constant κ": {"bar": "missed, with an error in a change of 37% (45% among films), against a bar of 15% and 90% for predicting no change", "least_change_taken_as_resolved": "57%"}, "Tauc gap": {"bar": "missed, with an error in a change of 23%, against a bar of 9% and 39% for predicting no change", "least_change_taken_as_resolved": "26%"}, "mean bond length": {"bar": "missed, with an error in a change of 2.7% among films, against a bar of 2% and 22% for predicting no change", "least_change_taken_as_resolved": "4%"}, "mean coordination number": {"bar": "missed, with an error in a change of 13% (15% among films), against a bar of 10% and 69% for predicting no change", "least_change_taken_as_resolved": "17%"}}}, "known_limit": "In the comparison with measurements, five of nine films with much La or Zr had a calculated κ of 1.6 to 1.8 times the measured one, though two of LaLuO₃ had a third too little. So a rise in κ that comes from adding either may not be real.", "density_g_per_cm3": {"mean": 6.068, "standard_error": 0.026, "cells": 6}, "youngs_modulus_gpa": {"mean": 94.097, "standard_error": 4.742, "cells": 6}, "refractive_index": {"mean": 2.246, "standard_error": 0.005, "cells": 4}, "static_dielectric_constant": {"mean": 21.862, "standard_error": 0.735, "cells": 4}, "tauc_gap_ev": {"mean": 3.532, "standard_error": 0.038, "cells": 4}, "mean_coordination": {"mean": 5.531, "standard_error": 0.022, "cells": 6}, "mean_bond_length_angstrom": {"mean": 2.249, "standard_error": 0.004, "cells": 6}, "formation_energy_ev_per_atom": {"mean": -2.871, "standard_error": 0.011, "cells": 6}, "reuss_lower_bound_on_youngs_modulus_gpa": 78.15, "neighbours": {"Al": {"N": {"number": 1.489, "median_distance_angstrom": 1.872}, "O": {"number": 2.532, "median_distance_angstrom": 1.782}}, "Hf": {"N": {"number": 2.341, "median_distance_angstrom": 2.085}, "O": {"number": 3.0, "median_distance_angstrom": 2.102}}, "La": {"N": {"number": 1.914, "median_distance_angstrom": 2.536}, "O": {"number": 4.57, "median_distance_angstrom": 2.5}}, "N": {"Al": {"number": 0.574, "median_distance_angstrom": 1.872}, "Hf": {"number": 0.844, "median_distance_angstrom": 2.085}, "La": {"number": 1.459, "median_distance_angstrom": 2.536}, "Zr": {"number": 1.156, "median_distance_angstrom": 2.124}}, "O": {"Al": {"number": 0.502, "median_distance_angstrom": 1.782}, "Hf": {"number": 0.557, "median_distance_angstrom": 2.102}, "La": {"number": 1.793, "median_distance_angstrom": 2.5}, "Zr": {"number": 0.789, "median_distance_angstrom": 2.132}}, "Zr": {"N": {"number": 2.311, "median_distance_angstrom": 2.124}, "O": {"number": 3.066, "median_distance_angstrom": 2.132}}}, "spectrum": {"note": "Near and below the gap it includes the defect states that so fast a quench leaves.", "photon_energy_ev": [2.5, 3.0, 3.5, 4.0, 4.5, 5.0, 5.5, 6.0, 6.5], "epsilon_2": [0.0, 0.0, 0.052, 0.424, 1.436, 2.736, 3.848, 4.457, 4.822]}, "notes_on_the_results": {"remarks": ["HSE06's highest filled and lowest empty levels at Γ, which may be a defect's, lie 3.36, 3.21, 3.31, 3.57 eV apart in the cells. It puts the six levels on each side of the gap 0.83 eV further apart, on average, than r²SCAN does.", "Tauc's line is fitted to the cells' mean r²SCAN spectrum of independent electrons, raised by that much, where α is 30,000 to 200,000 cm⁻¹. α first reaches 10,000 cm⁻¹ at 3.75 eV and 100,000 cm⁻¹ at 4.45 eV.", "The cells' own indices are 2.236, 2.254, 2.254, 2.239, and those cells' mean density is 6.078 g/cm³."]}, "run_times": ["melt and quench on the learned potential PET-MAD-S 1.6 (with VASP's single points, to correct its pressure), 6 runs (99 to 101 atoms): 7,372 to 10,157 s each on 4 vCPUs (AMD EPYC).", "r²SCAN+rVV10 relaxation in VASP, 6 runs (99 to 101 atoms): 615 to 2,028 s each on 16 vCPUs (AMD EPYC, Intel Xeon).", "r²SCAN response to a field in VASP, 4 runs (99 to 101 atoms): 3,178 to 3,756 s each on 16 vCPUs (AMD EPYC).", "r²SCAN+rVV10 force constants in VASP, 4 runs (99 to 101 atoms): 807 to 1,447 s each on 16 vCPUs (AMD EPYC, Intel Xeon).", "r²SCAN+rVV10 elastic constants in VASP, 6 runs (99 to 101 atoms): 1,488 to 4,738 s each on 16 vCPUs (AMD EPYC, Intel Xeon).", "HSE06 levels in VASP, 4 runs (99 to 101 atoms): 368 to 746 s each on 16 vCPUs (AMD EPYC, Intel Xeon).", "r²SCAN optical spectrum in VASP, 4 runs (99 to 101 atoms): 887 to 1,207 s each on 16 vCPUs (AMD EPYC, Intel Xeon)."]}